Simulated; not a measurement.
{"material": "amorphous Nb₆₆Ti₂₁Ta₁₃ oxide", "nominal_atomic_percent": {"Nb": 19.44, "O": 70.54, "Ta": 3.83, "Ti": 6.19}, "how_its_cells_were_made": "The learned potential PET-MAD-S 1.6 cooled 6 melts of about 101 atoms (starting temperature 3300 to 3700 K) at 74 to 81 K/ps, with its pressure corrected to DFT's, to 45% of their starting temperature, and then to 300 K in a few ps. VASP, in r²SCAN+rVV10 without spin, then relaxed each glass's atoms and volume at 0 K. Springs kept the hot anions from pairing. So fast a quench leaves more disorder than a real glass has, and the composition may really crystallise or unmix.", "cells": 6, "density": {"method": "The volume that VASP's r²SCAN+rVV10 gave after the learned potential's quench.", "known_error": "It was 4% from the measured density (root mean square) in 45 oxide glasses and dense films.", "g_per_cm3": 4.61}, "thermal_conductivity": {"method": "Calculated by the harmonic theory of Allen and Feldman, in r²SCAN+rVV10 without spin, by our plane-wave PAW DFT code. That relaxed each cell's atoms again at its volume, to 0.003 eV/Å, and found its force constants by perturbation theory, at 500 eV and Γ. They were interpolated to 4×4×4 wavevectors, with the long-ranged forces of the Born charges. A mode's diffusivity sums its couplings to the others by the heat flux, and we gave that sum's delta function a Gaussian's standard deviation of 1.1 meV, which is four spacings of the lower half of the modes. The modes have Bose–Einstein statistics, and the structure is frozen at every temperature. Anharmonicity, the long free paths of sound waves, any electrons' heat and a film's interfaces are left out.", "known_error": "It usually reads low, and it failed its check on films. For about 55 bulk oxide glasses at room temperature, it gave a median 0.8 of the measured value, and 0.65 to 1.1 for eight in ten. About a quarter of those were measured as diffusivities, which we multiplied by our own heat capacities. For 19 oxide and nitride films the median was 0.8 too, but that range was 0.5 to 1.6, and it predicted the changes between one laboratory's films no better than assuming none. In–Zn and In–Ga–Zn oxides read 0.45 to 0.75, and no oxide of Hf or Zr could be checked. Other temperatures are nearly unchecked, and the cold values can be much lower still, as Si₃N₄'s was at 100 K.", "numerical_tests": "In tests on three to fourteen oxide cells each, other k-points, a higher cutoff or HSE06 moved the value at 300 K by under 2%. Twice the atoms moved Al₂O₃'s by 2%, and SiO₂'s by −1 ± 8%. VASP's force constants, with our own sum, agreed within 3% in two cells.", "cautions": ["Some of these results are doubtful; see the notes after them."], "at_300_k_w_per_m_k": 0.778, "its_standard_error_over_the_cells": 0.02, "by_cell_at_300_k_w_per_m_k": {"1": 0.729, "2": 0.741, "3": 0.782, "4": 0.804, "5": 0.73, "6": 0.884}, "thermal_diffusivity_at_300_k_mm2_per_s": 0.36, "by_temperature_w_per_m_k": {"100 K": 0.398, "150 K": 0.546, "200 K": 0.649, "250 K": 0.724, "300 K": 0.778, "400 K": 0.849, "500 K": 0.89, "600 K": 0.916}, "notes_on_the_results": {"cautions": ["In cells 4 and 5, some interpolated modes away from Γ are imaginary, and are left out."]}}, "minimum_thermal_conductivity": {"method": "Cahill and Pohl's formula, for comparison, with the speeds of sound from Voigt's averages of VASP's r²SCAN+rVV10 elastic constants. For those a learned potential proposed how the ions follow a strain.", "known_error": "For about 75 oxides and nitrides, the value at 300 K was a median 1.0 times the measured one, and 0.7 to 1.6 for eight in ten. Such cells' Young's moduli average about a fifth under the measured ones, so the speeds are probably a tenth low.", "longitudinal_and_transverse_speeds_km_per_s": [4.65, 2.56], "at_300_k_w_per_m_k": 0.85, "at_high_temperature_w_per_m_k": 0.93}, "thermodynamics": {"method": "Our harmonic sums over the same r²SCAN+rVV10 modes of our DFT code, at constant volume.", "known_error": "They weren't checked against measurements. They leave out anharmonicity, expansion, the glass transition and the configurational entropy.", "heat_capacity_j_per_g_k": {"100 K": 0.193, "150 K": 0.292, "200 K": 0.368, "250 K": 0.426, "300 K": 0.469, "400 K": 0.526, "500 K": 0.559, "600 K": 0.58}, "vibrational_entropy_at_300_k_j_per_k_and_mole_of_atoms": 19.3, "zero_point_energy_mev_per_atom": 72.0}, "vibrations": {"method": "Our sums over the same harmonic r²SCAN+rVV10 modes and Allen–Feldman diffusivities of our DFT code, with the cells pooled. A participation ratio is 1 where all atoms share a mode's energy equally.", "known_error": "They weren't checked against measurements. In four cells of various glasses, VASP's wavenumbers agreed within about 5 cm⁻¹ (root mean square). So small a cell describes the lowest band poorly, and overstates a localised mode's participation ratio.", "columns": ["per cent of the modes", "their mean diffusivity in mm²/s", "per cent of the conductivity at 300 K", "their mean participation ratio at Γ", "per cent of the infrared intensity at Γ, by the Born charges of every cell"], "by_wavenumber_per_cm": {"0 to 100": [8.9, 0.622, 20.6, 0.3, 0.8], "100 to 200": [17.1, 0.423, 26.1, 0.43, 6.1], "200 to 300": [17.9, 0.36, 21.6, 0.45, 13.6], "300 to 400": [14.2, 0.295, 12.6, 0.41, 12.6], "400 to 500": [12.6, 0.221, 7.3, 0.31, 14.1], "500 to 600": [9.0, 0.232, 4.5, 0.24, 22.2], "600 to 700": [9.0, 0.231, 3.7, 0.24, 20.4], "700 to 800": [2.7, 0.233, 0.9, 0.2, 5.0], "800 to 900": [4.7, 0.366, 1.9, 0.24, 3.8], "900 to 1000": [3.8, 0.221, 0.7, 0.15, 1.4], "1000 to 1100": [0.2, 0.009, 0.0, 0.05, 0.0]}}, "dielectric_response": {"method": "Perturbation theory in r²SCAN+rVV10 by our DFT code, on a shifted 2×2×2 mesh, with the ions' part from the harmonic modes at Γ. One soft mode can dominate that part in a cell, so these are medians over every cell.", "known_error": "These weren't themselves checked against measurements. In 356 oxide cells both constants were a median 2% above those of a method in VASP, whose static constant erred by about 25% against measured oxides. That one was 1.6 to 1.8 times too high for five of nine films with much La or Zr, and only 0.4 to 0.6 of the four highest measured constants, those of Nb₂O₅, SrTa₂O₆, LaLuO₃ and a bismuth borate.", "electronic_dielectric_constant": 4.52, "static_dielectric_constant": 25.3, "mean_born_charges_e": {"Nb": 6.35, "O": -2.57, "Ta": 6.45, "Ti": 5.43}}, "run_times": ["r²SCAN+rVV10 relaxation, perturbation theory with a field and Allen–Feldman sums in our DFT code, 6 runs (98 to 102 atoms): 538 to 741 s each on 16 vCPUs (AMD EPYC)."]}